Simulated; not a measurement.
{"formula": "CuGaS2", "space_group": "I-42d", "property": "the optical frequencies, with the atoms that move in each", "method": {"name": "lattice dynamics at Γ, starting from the crystal as relaxed in PBEsol", "program": "our DFT code", "run_in": "PBEsol", "as_run": ["Our DFT code calculated the vibrations at Γ by perturbation theory in PBEsol, for the relaxed crystal."], "in_general": "The harmonic frequencies at the zone centre of the primitive cell are calculated in the ground state's own method and magnetic order, for a metal or an insulator. They leave out the longitudinal shift, anharmonicity and the rest of the zone, so they can't show that a crystal is stable. Against 15 or more crystals' measurements, r²SCAN's and HSE06's highest frequency was typically 2 or 3% off, more if soft. Our DFT code gives the force constants, or VASP the forces on displaced atoms, from which our own scripts take them. The scripts impose the crystal's symmetry and the acoustic sum rule, and find the modes."}, "notes": ["Our DFT code calculated the vibrations at Γ by perturbation theory in PBEsol, for the relaxed crystal."], "structure": {"cell": {"a": 5.28, "c": 10.483}, "sites": [["Cu", "4a", 0, 0, 0], ["Ga", "4b", 0, 0, 0.5], ["S", "8d", 0.2454, 0.25, 0.125]], "relaxed_in": "PBEsol", "starting_structure": "a measured one from the Crystallography Open Database"}, "values": {"lowest_optical_vibration_at_Γ_in_cm⁻¹": 84, "highest_vibration_at_Γ_without_the_longitudinal_shift_in_cm⁻¹": 356}, "notes_on_the_results": {"notes": ["Optical vibrations at Γ in cm⁻¹, each with the element that has the largest share of its kinetic energy: 84 (×2, 71% Cu), 101 (48% Cu), 110 (69% Cu), 118 (×2, 61% Ga), 174 (×2, 54% Cu), 198 (62% Ga), 268 (72% S), 280 (×2, 76% S), 305 (100% S), 310 (100% S), 329 (×2, 70% S), 340 (100% S), 348 (×2, 81% S), 354 (81% S), 356 (83% S). In a polar crystal these are the transverse frequencies.", "Each element's frequency in cm⁻¹, if one of its atoms moved in every primitive cell, all in step, with the other atoms held, as a root mean square over sites and directions: Cu 144, Ga 199 and S 295. The root mean square of all the frequencies at Γ, with the three acoustic ones as zero, is 242 cm⁻¹."]}, "run_times": {"this_calculation": ["Our DFT code, PBEsol DFPT Γ-point phonons with their ground state (8 atoms, 147 k-points): 49 s on 16 vCPUs (AMD EPYC)."]}}